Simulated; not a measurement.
{"material": "amorphous SiO₂/largely crystalline HfO₂ with an oxide layer of 75% Po and 25% La", "family": "dipole layers between amorphous silica and largely crystalline hafnia", "design": {"dopant": "La", "codopant": "Po", "share": 75}, "added_cations_1e14_per_cm2": {"La": 1.81, "Po": 5.44}, "method": "Learned potentials made this structure. NEP89 quenched the two films, and PET-MAD relaxed them, and then, with every mass set to 25 u, melted the middle of the stack at 5000 K, held it at 3200 K for 4.5 ps, cooled it to 1400 K in 9 ps and then to 100 K, and relaxed it. r²SCAN at 500 eV (PAW, Γ point, dipole correction) then relaxed it for up to 12 steps, towards 0.12 eV/Å. Atoms tagged 0 stayed where the potentials put them, and those tagged 2 moved as one body. The undoped stacks' and crystalline oxides' values were calculated beforehand in the DFT code, with the same PAW files. A threshold shift is the vacuum step of a blank, which is the same stack with a layer of HfO₂, less this stack's.", "check_against_measurements": "This method missed its check: for six elements, differences between mean shifts were 0.32 V off, where 0.25 was allowed and predicting no change gives 0.44. That supports a large change's direction, and not its size. The other quantities are unchecked. No measured shift was compared for Po.", "limits": "There is no silicon channel, gate metal or fixed charge, and the layer was put at the interface by hand. The potentials have no explicit long-range electrostatics. PET-MAD's energies favour large dipoles more than r²SCAN's do, so it probably exaggerates differences between layers. The slab's free faces can set its gap. The melt's height is fixed by an assumed volume for each oxide, which the added thickness mostly repeats.", "note": "This is one small glass. Its step scatters from glass to glass by 0.6 to 1.2 V, depending on the layer, so only the mean of many is a prediction. A state's shares are as the DFT code divides it among the atoms, and another division would give other shares.", "zero_of_the_shifts": "The blank only adds HfO₂ to HfO₂, which should shift nothing, yet its vacuum step lies 0.26 ± 0.05 V from that of the stack with no layer, for an unknown cause. So the zero of these shifts is unsure by about that much, and those from the blank were mostly more negative than the measured ones.", "threshold_shift_of_all_cells_V": {"mean": -0.697, "standard_error": 0.066, "cells": 127, "mean_from_the_stack_with_no_layer": -0.438}, "r2SCAN": {"vacuum_step_hafnia_less_silica_eV": -1.555, "slab_gap_eV": 3.554, "highest_filled_state_shares": {"O": 0.91, "Si": 0.01, "Hf": 0.02, "Po": 0.06, "La": 0.0}, "lowest_empty_state_shares": {"O": 0.48, "Si": 0.01, "Hf": 0.08, "Po": 0.42, "La": 0.02}, "threshold_shift_V": -0.274, "largest_force_left_eV_per_angstrom": 0.148, "dopants": {"La": {"effective_coordination_number": 6.63, "oxygen_bond_angstrom": 2.512, "share_of_its_oxygens_on_Si": 0.0, "share_of_its_oxygens_on_Hf": 1.0}, "Po": {"effective_coordination_number": 4.15, "oxygen_bond_angstrom": 2.123, "share_of_its_oxygens_on_Si": 0.46, "share_of_its_oxygens_on_Hf": 0.58}}, "Si_O_Si_bridges": 41, "oxygens_on_one_Si": 14, "O_O_bonds": 0}, "structure_from_the_learned_potentials": {"cell_angstrom": [10.5, 10.5, 29.0], "elements": "O O Si O O Si O O O O Si Si O Si O O Si Si Si O Si O O O Si Si O O O O Si Si O O O O Si O O O O O Si O Si Si O Si O O O O Si O O O O O O O O Si O Si Si Si O O Si O O O O O Hf O O O O O O Hf Hf Hf Hf O Hf Hf O O O O O O O Hf O Hf O O O O O O Hf O Hf Hf O O Hf O Hf O O O O O Hf Hf Hf O O Hf O O O Hf O O O Hf Hf O O Hf O O O O Hf Hf O O Po O Po O O O O O O O Po La O La O O O O Po Po O O Po", "tags": "10011100110111100111001010010100011010000001010000110001011001111111010121122121211112211111222221211221122211222122111111112222111221221211222211111111111111111111111", "positions_angstrom": [[9.871, 5.176, 11.175], [4.109, 6.675, 7.302], [1.584, 4.051, 7.825], [6.724, 1.183, 14.066], [6.305, 4.823, 11.303], [9.491, 6.638, 10.563], [2.352, 7.379, 5.548], [8.678, 5.124, 7.442], [4.992, 1.538, 10.085], [8.7, 3.493, 9.53], [1.629, 8.667, 6.269], [9.448, 3.598, 10.969], [2.498, 7.621, 14.655], [1.305, 7.948, 9.359], [2.66, 7.284, 9.971], [1.655, 8.47, 7.895], [7.398, 9.168, 8.358], [3.31, 6.813, 13.476], [7.862, 10.163, 11.341], [0.188, 2.576, 10.919], [3.836, 0.393, 6.126], [2.869, 3.189, 7.357], [3.585, 7.967, 12.314], [0.127, 3.354, 7.66], [2.105, 4.038, 13.401], [7.943, 5.652, 6.078], [7.91, 9.407, 5.258], [0.036, 6.918, 9.349], [6.96, 10.434, 7.438], [4.734, 6.264, 14.054], [5.672, 6.67, 7.721], [6.789, 10.482, 5.817], [5.194, 10.15, 5.576], [3.928, 9.58, 10.025], [5.248, 7.151, 10.58], [5.534, 3.272, 6.483], [7.202, 1.602, 15.593], [0.074, 8.82, 5.781], [6.182, 8.06, 8.417], [6.534, 6.389, 6.39], [7.602, 4.289, 5.205], [2.514, 9.981, 5.874], [3.943, 3.288, 6.127], [1.052, 9.489, 12.924], [9.007, 8.393, 5.984], [3.91, 8.062, 10.668], [3.984, 0.674, 7.732], [2.973, 6.073, 6.296], [8.116, 2.613, 7.108], [3.692, 1.853, 5.373], [0.905, 9.212, 10.286], [1.819, 4.02, 9.466], [9.042, 3.619, 7.956], [3.614, 4.779, 5.473], [7.008, 1.477, 5.172], [3.227, 3.589, 14.53], [8.846, 6.849, 5.431], [9.805, 7.744, 11.719], [8.499, 3.386, 12.29], [8.65, 8.45, 7.582], [5.913, 5.393, 8.689], [3.822, 0.658, 9.414], [9.439, 10.343, 11.636], [0.078, 9.215, 11.688], [1.769, 2.783, 10.546], [6.342, 5.979, 10.196], [7.894, 6.598, 10.192], [2.402, 3.189, 12.01], [7.038, 2.917, 5.942], [7.755, 9.555, 9.844], [1.665, 5.462, 7.047], [2.423, 1.423, 9.902], [0.594, 5.96, 23.821], [3.619, 5.945, 19.976], [3.132, 7.935, 19.503], [8.234, 7.701, 21.812], [5.514, 0.706, 22.008], [6.414, 5.768, 16.844], [8.278, 2.449, 23.767], [4.213, 9.54, 20.221], [0.588, 2.46, 23.826], [10.479, 8.778, 18.602], [8.405, 6.439, 16.477], [10.084, 3.946, 15.898], [10.326, 0.232, 15.974], [0.587, 9.463, 23.828], [6.986, 4.2, 23.394], [1.79, 7.035, 16.532], [9.284, 9.5, 20.192], [9.71, 0.17, 17.979], [7.343, 2.646, 19.258], [8.767, 7.672, 18.11], [8.234, 4.198, 21.809], [8.278, 9.446, 23.773], [5.513, 4.206, 22.004], [1.736, 7.711, 23.399], [0.263, 0.708, 22.01], [8.585, 0.902, 19.544], [2.984, 7.717, 21.812], [0.547, 8.858, 16.673], [3.62, 6.032, 16.851], [8.234, 0.698, 21.814], [5.513, 7.709, 22.006], [4.136, 0.642, 17.88], [7.283, 9.503, 14.426], [0.261, 7.71, 22.012], [4.398, 2.456, 22.293], [6.984, 7.701, 23.397], [5.099, 7.623, 18.787], [1.962, 2.212, 18.872], [1.734, 0.71, 23.402], [8.283, 5.945, 23.767], [9.649, 2.455, 22.296], [9.658, 2.599, 20.17], [5.837, 2.454, 23.821], [3.029, 9.462, 23.772], [6.792, 0.149, 19.075], [4.429, 2.078, 20.168], [8.416, 4.382, 19.556], [5.645, 2.027, 18.493], [5.087, 5.602, 18.445], [1.659, 9.555, 19.598], [1.462, 4.365, 17.175], [2.981, 0.66, 19.736], [2.985, 4.209, 21.808], [3.034, 5.961, 23.762], [3.032, 2.464, 23.77], [9.651, 5.955, 22.295], [4.219, 0.566, 12.651], [8.754, 2.124, 15.728], [1.379, 7.078, 18.638], [9.647, 9.458, 22.299], [6.983, 0.701, 23.399], [3.141, 8.618, 17.445], [5.841, 5.954, 23.818], [4.401, 5.957, 22.29], [8.512, 4.902, 15.004], [0.263, 4.205, 22.01], [9.848, 5.666, 20.214], [4.485, 3.698, 18.084], [1.739, 4.208, 23.396], [4.397, 9.458, 22.297], [5.836, 9.454, 23.825], [2.984, 0.715, 21.815], [2.879, 9.923, 13.877], [7.251, 1.151, 11.32], [7.644, 5.101, 13.043], [7.085, 0.075, 16.254], [1.841, 0.487, 15.296], [6.232, 3.957, 13.884], [7.137, 9.253, 12.449], [9.026, 4.584, 17.661], [4.893, 9.397, 15.052], [0.002, 6.172, 16.09], [5.576, 1.956, 12.105], [7.16, 8.178, 19.745], [2.393, 5.594, 12.965], [1.474, 4.627, 19.653], [9.162, 10.045, 14.606], [0.498, 2.156, 16.501], [0.688, 3.875, 14.156], [6.152, 2.464, 16.496], [2.452, 2.589, 16.856], [5.04, 9.368, 17.063], [7.62, 7.71, 15.211], [6.799, 5.611, 19.575], [4.959, 4.712, 15.421]]}, "structure_after_r2SCAN": {"cell_angstrom": [10.5, 10.5, 29.0], "elements": "O O Si O O Si O O O O Si Si O Si O O Si Si Si O Si O O O Si Si O O O O Si Si O O O O Si O O O O O Si O Si Si O Si O O O O Si O O O O O O O O Si O Si Si Si O O Si O O O O O Hf O O O O O O Hf Hf Hf Hf O Hf Hf O O O O O O O Hf O Hf O O O O O O Hf O Hf Hf O O Hf O Hf O O O O O Hf Hf Hf O O Hf O O O Hf O O O Hf Hf O O Hf O O O O Hf Hf O O Po O Po O O O O O O O Po La O La O O O O Po Po O O Po", "tags": "10011100110111100111001010010100011010000001010000110001011001111111010121122121211112211111222221211221122211222122111111112222111221221211222211111111111111111111111", "positions_angstrom": [[9.908, 5.198, 11.173], [4.109, 6.675, 7.302], [1.584, 4.051, 7.825], [6.693, 1.246, 13.89], [6.23, 4.79, 11.273], [9.493, 6.654, 10.575], [2.352, 7.379, 5.548], [8.678, 5.124, 7.442], [4.937, 1.579, 10.041], [8.713, 3.516, 9.531], [1.629, 8.667, 6.269], [9.47, 3.624, 10.961], [2.594, 7.564, 14.565], [1.29, 7.956, 9.355], [2.649, 7.28, 9.946], [1.655, 8.47, 7.895], [7.398, 9.168, 8.358], [3.424, 6.787, 13.394], [7.866, 10.21, 11.295], [0.202, 2.596, 10.923], [3.836, 0.393, 6.126], [2.869, 3.189, 7.357], [3.615, 7.979, 12.254], [0.127, 3.354, 7.66], [2.165, 4.024, 13.301], [7.943, 5.652, 6.078], [7.91, 9.407, 5.258], [0.01, 6.944, 9.344], [6.96, 10.434, 7.438], [4.859, 6.263, 13.939], [5.672, 6.67, 7.721], [6.789, 10.482, 5.817], [5.194, 10.15, 5.576], [3.93, 9.589, 10.009], [5.243, 7.145, 10.546], [5.534, 3.272, 6.483], [7.168, 1.772, 15.382], [0.074, 8.82, 5.781], [6.182, 8.06, 8.417], [6.534, 6.389, 6.39], [7.602, 4.289, 5.205], [2.514, 9.981, 5.874], [3.943, 3.288, 6.127], [1.065, 9.55, 12.913], [9.007, 8.393, 5.984], [3.91, 8.06, 10.612], [3.984, 0.674, 7.732], [2.973, 6.073, 6.296], [8.116, 2.613, 7.108], [3.692, 1.853, 5.373], [0.91, 9.214, 10.293], [1.824, 4.028, 9.457], [9.042, 3.619, 7.956], [3.614, 4.779, 5.473], [7.008, 1.477, 5.172], [3.227, 3.543, 14.465], [8.846, 6.849, 5.431], [9.799, 7.767, 11.728], [8.48, 3.433, 12.248], [8.65, 8.45, 7.582], [5.913, 5.393, 8.689], [3.795, 0.658, 9.387], [9.441, 10.376, 11.609], [0.077, 9.241, 11.693], [1.773, 2.769, 10.507], [6.32, 5.959, 10.186], [7.882, 6.56, 10.252], [2.475, 3.159, 11.934], [7.038, 2.917, 5.942], [7.793, 9.528, 9.834], [1.665, 5.462, 7.047], [2.377, 1.396, 9.853], [0.662, 6.009, 23.608], [3.734, 6.008, 19.828], [3.202, 7.978, 19.322], [8.302, 7.751, 21.599], [5.582, 0.755, 21.794], [6.467, 5.734, 16.663], [8.347, 2.499, 23.554], [4.283, 9.587, 19.996], [0.657, 2.51, 23.613], [10.552, 8.804, 18.432], [8.482, 6.51, 16.34], [10.066, 3.98, 15.694], [10.484, 0.177, 15.805], [0.655, 9.512, 23.614], [7.055, 4.25, 23.181], [1.868, 6.978, 16.4], [9.371, 9.558, 19.984], [9.78, 0.197, 17.762], [7.437, 2.675, 18.926], [8.839, 7.723, 17.969], [8.302, 4.248, 21.596], [8.347, 9.496, 23.56], [5.582, 4.255, 21.791], [1.804, 7.761, 23.185], [0.332, 0.757, 21.797], [8.653, 0.948, 19.32], [3.052, 7.766, 21.598], [0.648, 8.872, 16.503], [3.669, 6.034, 16.787], [8.302, 0.747, 21.601], [5.582, 7.758, 21.793], [4.17, 0.69, 17.674], [7.265, 9.601, 14.369], [0.33, 7.76, 21.798], [4.466, 2.506, 22.08], [7.053, 7.751, 23.184], [5.181, 7.676, 18.546], [2.003, 2.244, 18.667], [1.802, 0.76, 23.188], [8.352, 5.995, 23.554], [9.718, 2.504, 22.083], [9.715, 2.648, 19.956], [5.906, 2.503, 23.608], [3.098, 9.512, 23.559], [6.86, 0.164, 18.91], [4.511, 2.111, 19.948], [8.472, 4.417, 19.358], [5.682, 2.06, 18.277], [5.161, 5.636, 18.326], [1.731, 9.602, 19.398], [1.477, 4.406, 16.941], [3.023, 0.714, 19.529], [3.053, 4.258, 21.595], [3.103, 6.01, 23.549], [3.1, 2.513, 23.557], [9.72, 6.004, 22.082], [4.129, 0.705, 12.603], [8.654, 2.405, 15.492], [1.445, 7.112, 18.494], [9.716, 9.507, 22.086], [7.051, 0.75, 23.186], [3.2, 8.65, 17.253], [5.909, 6.004, 23.605], [4.47, 6.007, 22.077], [8.581, 5.086, 14.793], [0.332, 4.255, 21.797], [9.925, 5.688, 19.994], [4.577, 3.756, 17.936], [1.807, 4.258, 23.183], [4.465, 9.507, 22.084], [5.905, 9.503, 23.612], [3.053, 0.764, 21.602], [2.989, 9.923, 13.761], [7.228, 1.18, 11.192], [7.61, 5.14, 12.94], [7.062, 0.294, 16.141], [1.996, 0.52, 15.192], [6.313, 3.945, 13.846], [7.122, 9.314, 12.403], [9.059, 4.646, 17.464], [4.979, 9.45, 14.9], [0.026, 6.252, 15.936], [5.582, 2.003, 11.992], [7.22, 8.258, 19.574], [2.529, 5.561, 12.858], [1.529, 4.635, 19.45], [9.164, 10.122, 14.535], [0.49, 2.172, 16.274], [0.71, 3.917, 13.982], [6.039, 2.614, 16.229], [2.44, 2.608, 16.602], [5.072, 9.407, 16.926], [7.569, 7.847, 15.223], [6.884, 5.676, 19.412], [5.058, 4.699, 15.371]]}, "run_times": ["melt and quench of 2 cells with the learned potential PET-MAD, 64 runs (167 atoms): 2,121 to 5,614 s each on 4 vCPUs (AMD EPYC, Intel Xeon).", "r²SCAN relaxation, 128 runs (167 atoms): 525 to 2,650 s each on 16 vCPUs (AMD EPYC, Intel Xeon).", "HSE06 single point, 4 runs (167 atoms): 605 to 1,013 s each on 16 vCPUs (AMD EPYC)."]}